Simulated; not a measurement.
{"formula": "Li2La2Si3", "space_group": "Cmcm", "property": "plasma frequency and Fermi velocity", "method": {"name": "r²SCAN", "program": "The DFT code and BoltzTraP2 26.3.1", "known_error": "In our tests on 28 metals, its plasma frequencies missed the measured ones by 13% in the median and were mostly too high, most of all in the magnets Fe and FeSn, at 1.7 and 2.6 times the measured."}, "notes": ["BoltzTraP2 interpolated the bands from 16072 irreducible k-points. The sums over the Fermi surface are at 300 K, without spin–orbit coupling. The plasma frequency is Drude's, unscreened. All electrons are taken to have one mean free path λ, which isn't calculated. Correlations that make electrons heavier are left out."], "structure": {"cell": {"a": 4.524, "b": 18.851, "c": 6.927}, "sites": [["Li", "8f", 0, 0.1878, 0.0605], ["La", "4c", 0, 0.3396, 0.25], ["La", "4c", 0, 0.5524, 0.25], ["Si", "4c", 0, 0.7196, 0.25], ["Si", "8f", 0, 0.0563, 0.578]], "relaxed_in": "r²SCAN", "starting_structure": "a calculated one from the Materials Project"}, "values": {"plasma_frequency_eV": 1.57, "rms_fermi_velocity_1e5_m_per_s": 3.94, "resistivity_times_mean_free_path_1e-16_ohm_m2": 84.3, "lowest_plasma_frequency_eV": 1.07, "highest_plasma_frequency_eV": 1.83, "resistivity_times_mean_free_path_along_best_axis_1e-16_ohm_m2": 65.9, "resistivity_times_mean_free_path_along_worst_axis_1e-16_ohm_m2": 165}, "ground_state": {"method": "r²SCAN", "program": "dft", "energy_above_hull_meV_per_atom": 0, "magnetic_order": "none"}, "notes_on_the_results": {"notes": ["The plasma frequency is 1.83 eV along c, 1.70 along a and 1.07 along b, with a root mean square of 1.57.", "The resistivity times λ is 65.9 × 10⁻¹⁶ Ω m² along c, 69.7 along a and 165 along b, with a harmonic mean of 84.3."]}, "run_times": {"this_property": ["r²SCAN single point with band energies, 24 runs (14 atoms, 162 k-points): from 9 s (bands at 62 k-points) to 72 s (bands at 1,934 k-points) on 16 vCPUs (AMD EPYC), summing to 17 min.", "BoltzTraP2, band interpolation and Boltzmann transport, 5 runs (14 atoms, 7 bands): from 2 s (62 irreducible k-points) to 27 s (2,261 irreducible k-points) on 4 vCPUs, summing to 42 s.", "BoltzTraP2, band interpolation and Boltzmann transport, 2 runs (14 atoms, 7 bands): 2.5 min (5,800 irreducible k-points) and 17 min (16,072 irreducible k-points) on 32 vCPUs (AMD EPYC).", "Together these used 15 vCPU-hours."]}}